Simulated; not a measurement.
{"formula": "Bi3Te2Se", "space_group": "P-3m1", "property": "band gap", "method": {"name": "HSE06, without phonons or spin–orbit coupling, but for the values that name the coupling", "program": "dft", "known_error": "In our tests HSE06 closed several narrow gaps, of up to 0.3 eV, and an optical one of 0.75 eV. A zero can also be false where the real crystal has a lower symmetry."}, "notes": ["The calculation keeps the crystal's symmetry, so it could miss a gap that needs orbitals or charges to order, or atoms to pair."], "caution": "The crystal's structure or ground state is in some doubt; see the notes after the results.", "values": {"band_gap_eV": 0.0, "band_gap_with_spin_orbit_eV": 0.0}, "structure": {"cell": {"a": 4.354, "c": 24.275}, "sites": [["Bi", "2c", 0, 0, 0.112], ["Bi", "2d", "1/3", "2/3", 0.2816], ["Bi", "2d", "1/3", "2/3", 0.5347], ["Te", "2c", 0, 0, 0.3538], ["Te", "2d", "1/3", "2/3", 0.8026], ["Se", "2d", "1/3", "2/3", 0.0535]], "relaxed_in": "r²SCAN+rVV10", "starting_structure": "a calculated one from the Open Quantum Materials Database"}, "ground_state": {"method": "r²SCAN+rVV10", "program": "dft", "energy_above_hull_meV_per_atom": 32, "band_gap_eV": 0.0, "band_gap_with_spin_orbit_eV": 0.0, "magnetic_order": "none"}, "notes_on_the_results": {"notes": ["The valence and conduction bands overlap, by at least 0.04 eV.", "When HSE06 is made self-consistent with spin–orbit coupling, any gap is still under 0.05 eV.", "The remaining notes are on the crystal's structure and ground state.", "Another structure of this formula, one from OQMD in space group P-3m1 too but with its atoms arranged differently, lies 31 meV per atom below the crystal.", "The ground state's bands, in r²SCAN+rVV10, touch or overlap only slightly, and that functional can close a real gap.", "Spin–orbit coupling takes the ground state's density of states at the Fermi level from 0.03 to 0.08 per eV per atom."]}, "run_times": {"this_property": ["HSE06 single point with band energies (12 atoms, 36 k-points, bands at 6 k-points): 39 s on 16 vCPUs (AMD EPYC).", "HSE06+SOC single point with band energies (12 atoms, 36 k-points, bands at 4 k-points): 4.7 min on 32 vCPUs (AMD EPYC).", "Together these used 2.7 vCPU-hours."]}}